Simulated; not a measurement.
{"formula": "C4H8BF4LiO", "space_group": "P2_1/c", "property": "electric field gradients and quadrupole couplings", "method": {"name": "r²SCAN+rVV10", "program": "dft", "known_error": "In our tests on 74 crystals, 83 quadrupole couplings of various elements lay typically 10% from the measured ones, and within 25% four times in five, though small ones can be far off."}, "notes": ["The gradients are for atoms at rest. Vzz is the tensor's principal value of largest size. A coupling is the size of eQVzz/h, for the isotope's tabulated quadrupole moment Q (Stone, IAEA, INDC(NDS)-0833, 2021). A site's number counts its element's sites in the structure's order.", "Our tests had no ²H. Where water or a CH₃, NH₃ or NH₄ group turns, a measured coupling is an average, and can be far smaller.", "The remaining notes are on the crystal's structure and ground state.", "The gap in r²SCAN+rVV10 is typically 20 to 30% too narrow, by our tests."], "caution": "Some of these results are doubtful; see the notes after them.", "structure": {"cell": {"a": 8.359, "b": 8.976, "c": 9.635, "beta": 110.21}, "sites": [["Li", "4e", 0.0401, 0.1616, 0.3565], ["H", "4e", 0.1587, 0.0329, 0.8827], ["H", "4e", 0.3812, 0.0679, 0.9296], ["H", "4e", 0.2412, 0.1532, 0.663], ["H", "4e", 0.1884, 0.4887, 0.6425], ["H", "4e", 0.4267, 0.1274, 0.6142], ["H", "4e", 0.3744, 0.5809, 0.641], ["H", "4e", 0.409, 0.1588, 0.3241], ["H", "4e", 0.4539, 0.6442, 0.2798], ["B", "4e", 0.1515, 0.6779, 0.9299], ["C", "4e", 0.2706, 0.0818, 0.965], ["C", "4e", 0.3325, 0.2082, 0.6218], ["C", "4e", 0.3075, 0.0255, 0.121], ["C", "4e", 0.4131, 0.1539, 0.2124], ["O", "4e", 0.2377, 0.2385, 0.9734], ["F", "4e", 0.0364, 0.7152, 0.3411], ["F", "4e", 0.0966, 0.5368, 0.866], ["F", "4e", 0.1387, 0.6803, 0.0718], ["F", "4e", 0.3142, 0.707, 0.9362]], "relaxed_in": "r²SCAN+rVV10", "starting_structure": "one from the Crystallography Open Database, whose cell is measured, but whose atoms' places may be assumed or poorly refined"}, "values": {"sites": {"Li": {"Vzz_1e21_V_per_m2": -0.114, "asymmetry": 0.34, "isotope": "7Li", "quadrupole_coupling_size_MHz": 0.11, "highest_NQR_line_MHz": 0.056}, "H1": {"Vzz_1e21_V_per_m2": 2.75, "asymmetry": 0.07, "isotope": "2H", "quadrupole_coupling_size_MHz": 0.19, "highest_NQR_line_MHz": 0.146}, "H2": {"Vzz_1e21_V_per_m2": 2.65, "asymmetry": 0.05, "isotope": "2H", "quadrupole_coupling_size_MHz": 0.183, "highest_NQR_line_MHz": 0.14}, "H3": {"Vzz_1e21_V_per_m2": 2.7, "asymmetry": 0.09, "isotope": "2H", "quadrupole_coupling_size_MHz": 0.187, "highest_NQR_line_MHz": 0.144}, "H4": {"Vzz_1e21_V_per_m2": 2.77, "asymmetry": 0.02, "isotope": "2H", "quadrupole_coupling_size_MHz": 0.192, "highest_NQR_line_MHz": 0.144}, "H5": {"Vzz_1e21_V_per_m2": 2.7, "asymmetry": 0.08, "isotope": "2H", "quadrupole_coupling_size_MHz": 0.186, "highest_NQR_line_MHz": 0.143}, "H6": {"Vzz_1e21_V_per_m2": 2.81, "asymmetry": 0.0, "isotope": "2H", "quadrupole_coupling_size_MHz": 0.194, "highest_NQR_line_MHz": 0.146}, "H7": {"Vzz_1e21_V_per_m2": 2.77, "asymmetry": 0.02, "isotope": "2H", "quadrupole_coupling_size_MHz": 0.191, "highest_NQR_line_MHz": 0.144}, "H8": {"Vzz_1e21_V_per_m2": 2.74, "asymmetry": 0.02, "isotope": "2H", "quadrupole_coupling_size_MHz": 0.189, "highest_NQR_line_MHz": 0.143}, "B": {"Vzz_1e21_V_per_m2": -0.51, "asymmetry": 0.21, "Vzz_axis": "towards a neighbouring F", "isotope": "11B", "quadrupole_coupling_size_MHz": 0.496, "highest_NQR_line_MHz": 0.25}, "C1": {"Vzz_1e21_V_per_m2": 4.36, "asymmetry": 0.08}, "C2": {"Vzz_1e21_V_per_m2": 4.58, "asymmetry": 0.14}, "C3": {"Vzz_1e21_V_per_m2": 0.76, "asymmetry": 0.84}, "C4": {"Vzz_1e21_V_per_m2": 1.05, "asymmetry": 0.79}, "O": {"Vzz_1e21_V_per_m2": -18.9, "asymmetry": 0.89, "isotope": "17O", "quadrupole_coupling_size_MHz": 11.7, "highest_NQR_line_MHz": 3.14}, "F1": {"Vzz_1e21_V_per_m2": 14.6, "asymmetry": 0.1}, "F2": {"Vzz_1e21_V_per_m2": 15.0, "asymmetry": 0.05}, "F3": {"Vzz_1e21_V_per_m2": 14.7, "asymmetry": 0.05}, "F4": {"Vzz_1e21_V_per_m2": 14.7, "asymmetry": 0.02}}}, "ground_state": {"method": "r²SCAN+rVV10", "program": "dft", "energy_above_hull_meV_per_atom": 101, "magnetic_order": "none"}, "notes_on_the_results": {"notes": ["By Löwdin's projections, B's p orbital along the axis of Vzz holds 0.52 electrons, and the two across it 0.51 each on average. These counts move charge from anions to cations, so they compare only between sites with like neighbours, and to about 0.03 electron. In our tests an imbalance of under 0.2 electron followed the gradient poorly.", "Where the asymmetry is near 1, Vzz's sign and axis say little.", "The remaining notes are on the crystal's structure and ground state.", "The crystal's relaxation moved far from the starting structure.", "Its volume ends 9% smaller and its cell's a ends 7% shorter than in the measured structure from which it began. The calculation leaves out thermal and zero-point expansion."]}, "run_times": {"this_property": ["r²SCAN+rVV10 single point with electric field gradients (76 atoms, 60 k-points): 23 s on 16 vCPUs (AMD EPYC).", "r²SCAN+rVV10 single point (76 atoms, 60 k-points): 40 s on 16 vCPUs (AMD EPYC).", "Together these used 17 vCPU-minutes."]}}